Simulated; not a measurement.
{"property": "hyperfine couplings of a paramagnetic defect, as ESR and ENDOR would see them", "host": "cubic BN", "formula": "BN", "defect": "C on a site of B next to C on a site of B", "symbol": "C_B–C_B", "charge": -1, "spin_S": "1/2", "method": "Every coupling is calculated by DFT, and not measured, in the plane-wave PAW program VASP 6.6.1 (a patched build), with the tensors as in Szász, Hornos, Marsman and Gali (Phys. Rev. B 88, 075202). Each is under its method's name: the screened hybrid HSE06; DD-PBE0, an unscreened hybrid with a share of 1/ε∞ = 0.224 of exact exchange (with ε∞ from r²SCAN in our DFT code); the meta-GGA r²SCAN; or the GGA PBEsol. With less exact exchange a trapped carrier tends to spread further. The cell has 216 sites, on r²SCAN's lattice from our DFT code, with the Γ point alone, a cutoff of 400 eV and the PAW files B, C and N. The starting structure and the spin came from an earlier search over sites, shapes and spins, in r²SCAN and HSE06 in our DFT code. HSE06 relaxed it at that spin, aiming at forces under 0.05 eV/Å. Each method was then made self-consistent at that one structure and spin, from HSE06's orbitals. The contact term includes VASP's perturbative term for the core's polarisation at B, C and N, which VASP finds with a GGA's potential in every method. The calculation is scalar-relativistic, with no spin–orbit coupling, and so has no g shift and no orbital term. It has no vibrations either. Nuclear spins, moments and abundances are from EasySpin's table, after Stone (IAEA INDC(NDS)-0658 and 0650).", "lab_check": "For nuclei other than transition-metal guests' own, the method passed its check against 73 measured couplings of 45 centres: HSE06's median error in a coupling's size was 7%, with 65 within 30%. DD-PBE0's was 7%, r²SCAN's 10% and PBEsol's 19%. HSE06's median error in 16 measured quadrupole couplings' sizes was 8%, and 58 of 71 centres had the point group of their source's model. Signs weren't checked, and many of the measured values were read from abstracts or from others' tables. Another 8 measured centres have no finished calculation.", "known_error": "In tests in HSE06 on a few centres, the largest coupling of the atom with the most spin changed by up to 7% in a cell twice as large (5 centres, in SiC, AlN, Si₃N₄ and HfO₂), by up to 3% with a higher cutoff and finer grids (9 centres), and by under 1% when relaxed further (10). In the first two of those tests, weaker couplings changed by up to 11% and 6%. All of those were at the Γ point. For five more centres in smaller cells of InGaZnO₄, In₂O₃ and ZnO, three of them at a mean-value point, the higher cutoff and finer grids changed none by over 4%. In narrower gaps the spin reaches further, and the errors are larger: for Se⁺ in Si, in PBEsol, 512 sites on a mesh changed the nearest Si's coupling by about 20%, and a weaker one by over a factor of two. Each PAW file was tested on a few small radicals or free ions, against all-electron X2C in PySCF in the same functional, with the coupling's operator by our own code. Each isotope below has VASP's error in a for the worst test with s-like spin, and for the worst with pure p or d spin, whose a comes from polarisation alone, where there was such a test. Those errors are percentages of the all-electron HSE06 value, and a positive one lies on the side away from zero. With p or d spin, much of r²SCAN's and PBEsol's difference from HSE06 in a is this error in the core's treatment, so b and the atoms' spins compare the functionals more fairly. The field gradients weren't tested in that way. Quadrupole couplings of B, Zn, Ga, Ge and In may be somewhat off. Searching 61 defects again, with three times the random moves, found a lower state at 7 of their 183 stable charges (4%).", "definitions": "Couplings are for H = S·A·I, with the state's whole spin S, and include the sign of the isotope's magnetic moment. The isotropic part a is the contact term. The axial part b is half of the dipolar principal value of largest size, so an axial tensor has a + 2b along its axis and a − b across it. At g = 2, 28.0 MHz splits a line by 1 mT. Vzz is the electric field gradient's principal value of largest size, and η is |Vxx − Vyy|/|Vzz|. In the methods other than HSE06, b and Vzz are from the principal values whose axes lie nearest to HSE06's. An atom's spin is the net spin, in electrons, of all the space that is nearer to it than to any other atom, so a vacancy's is shared among its neighbours. The parts by angular momentum are those within its PAW sphere, which misses much of a diffuse orbital and can take in some of a neighbour's. Places are in Å from the defect's middle. They and the axes are in the Cartesian frame of the primitive cell below. A small v is a vacancy.", "notes": ["In the search this charge was never the lowest, at any Fermi level in the gap, so it would be seen only out of equilibrium, as after light or irradiation."], "structure_in_HSE06": {"in_words": "One C lies 0.63 Å from a 4-fold site of B, with 1 C at 1.45 Å and 3 N at 1.47 to 1.49 Å. One C lies 0.65 Å from a 4-fold site of B, with 2 N at 1.43 to 1.44 Å and 1 C at 1.45 Å. Those two atoms are 1.45 Å apart.", "atoms_as_element_x_y_z_spin": ["C -0.05 0.56 0.46 0.00", "C 0.05 -0.56 -0.46 0.51", "N 1.26 0.05 0.00 0.02", "N -0.63 -1.73 0.00 0.00", "N -0.66 0.04 1.70 0.01", "N -0.65 1.79 -0.12 0.02", "N -0.78 0.19 -2.06 0.27", "B -1.62 -0.89 0.86 0.00"]}, "spin_on_all_atoms_by_element": {"HSE06": {"B": 0.1, "C": 0.52, "N": 0.38}, "DD-PBE0": {"B": 0.11, "C": 0.51, "N": 0.38}, "r²SCAN": {"B": 0.12, "C": 0.52, "N": 0.36}, "PBEsol": {"B": 0.16, "C": 0.46, "N": 0.38}}, "isotopes": {"¹³C": {"I": "1/2", "γ/2π_MHz/T": 10.708, "natural_abundance_percent": 1.07, "tests_on_radicals": {"with s-like spin": {"all_electron_a_in_HSE06_MHz": 288, "VASP's_error_percent": {"HSE06": 1, "r²SCAN": 9, "PBEsol": 5}}, "with pure p spin": {"all_electron_a_in_HSE06_MHz": 83.2, "VASP's_error_percent": {"HSE06": 5, "r²SCAN": 40, "PBEsol": 19}}, "VASP's_error_in_b_in_HSE06_percent": 3}}, "¹⁴N": {"I": "1", "γ/2π_MHz/T": 3.078, "Q_barn": 0.02044, "natural_abundance_percent": 99.632, "tests_on_radicals": {"with s-like spin": {"all_electron_a_in_HSE06_MHz": 127, "VASP's_error_percent": {"HSE06": 2, "r²SCAN": 13, "PBEsol": 5}}, "with pure p spin": {"all_electron_a_in_HSE06_MHz": 26.2, "VASP's_error_percent": {"HSE06": 6, "r²SCAN": 67, "PBEsol": 22}}, "VASP's_error_in_b_in_HSE06_percent": 3}}, "¹¹B": {"I": "3/2", "γ/2π_MHz/T": 13.663, "Q_barn": 0.04059, "natural_abundance_percent": 80.1, "tests_on_radicals": {"with s-like spin": {"all_electron_a_in_HSE06_MHz": 375, "VASP's_error_percent": {"HSE06": 1, "r²SCAN": 2, "PBEsol": 4}}, "with pure p spin": {"all_electron_a_in_HSE06_MHz": -22.0, "VASP's_error_percent": {"HSE06": 99, "r²SCAN": -81, "PBEsol": 5}}, "VASP's_error_in_b_in_HSE06_percent": 2}}}, "about_the_shells": "No symmetry was imposed on the runs. The approximate point group has those of the crystal's operations that keep the nearby atoms within 0.07 Å (0.2 Å in a flexible network, if its bonds match), and the main spins and their couplings within 15%, in HSE06 or on a mesh if one was run. Spins and tensors are averaged over it, since the supercell and its k-point often have less symmetry than the defect. Where they split like nuclei by more than that, the group found is too low. A shell is the nuclei of one element that lie about as far from the defect's middle and whose principal values match within about 5% of the largest, by symmetry or by chance. Its values are their mean, and its place, neighbours and axis are those of one of them. Only the defect's own atoms, those with the most spin and the most strongly coupled are given, and none that lies nearly as close to the defect's image in the next cell. The values are for one frozen structure, whose spin can be gathered on fewer atoms than ESR finds. A real centre that hops or tunnels between like distortions shows their average, and one on another of the host's sites may differ.", "approximate_point_group": "C1", "shells": [{"nucleus": "¹³C", "count": 1, "role": "the defect's own and the one with the most spin in HSE06", "place_Å": "0.05 -0.56 -0.46", "neighbours": "2 N at 1.43 to 1.44 Å and 1 C at 1.45 Å", "spin_on_each_atom": {"HSE06": 0.511, "DD-PBE0": 0.508, "r²SCAN": 0.512, "PBEsol": 0.442}, "spin_in_its_sphere_in_HSE06": {"s": 0.091, "p": 0.305}, "isotropic_a_MHz": {"HSE06": 640, "DD-PBE0": 631, "r²SCAN": 657, "PBEsol": 503}, "core's_part_of_a_in_HSE06_MHz": -54.7, "axial_b_MHz": {"HSE06": 53.5, "DD-PBE0": 53.2, "r²SCAN": 54.7, "PBEsol": 46.7}, "principal_values_in_HSE06_MHz": [747, 589, 584], "axis_of_b_in_HSE06": "0.11 -0.16 0.98"}, {"nucleus": "¹³C", "count": 1, "role": "the defect's own", "place_Å": "-0.05 0.56 0.46", "from_the_nearest_atom_with_the_most_spin_Å": 1.45, "neighbours": "1 C at 1.45 Å and 3 N at 1.47 to 1.49 Å", "spin_on_each_atom": {"HSE06": 0.004, "DD-PBE0": 0.005, "r²SCAN": 0.005, "PBEsol": 0.018}, "spin_in_its_sphere_in_HSE06": {"s": -0.003, "p": -0.007}, "isotropic_a_MHz": {"HSE06": -20.2, "DD-PBE0": -19.6, "r²SCAN": -20.4, "PBEsol": -11.9}, "core's_part_of_a_in_HSE06_MHz": 1.3, "axial_b_MHz": {"HSE06": -2.96, "DD-PBE0": -2.96, "r²SCAN": -3.29, "PBEsol": -2.84}, "principal_values_in_HSE06_MHz": [-26.2, -19.5, -15.1], "axis_of_b_in_HSE06": "0.88 0.23 0.41"}, {"nucleus": "¹⁴N", "count": 1, "place_Å": "-0.78 0.19 -2.06", "from_the_nearest_atom_with_the_most_spin_Å": 1.95, "neighbours": "3 B at 1.47 to 1.49 Å", "spin_on_each_atom": {"HSE06": 0.266, "DD-PBE0": 0.265, "r²SCAN": 0.257, "PBEsol": 0.238}, "spin_in_its_sphere_in_HSE06": {"s": 0.028, "p": 0.188}, "isotropic_a_MHz": {"HSE06": 81.3, "DD-PBE0": 80.2, "r²SCAN": 83.5, "PBEsol": 70.4}, "core's_part_of_a_in_HSE06_MHz": -14.5, "axial_b_MHz": {"HSE06": 15.5, "DD-PBE0": 15.4, "r²SCAN": 15.2, "PBEsol": 13.4}, "principal_values_in_HSE06_MHz": [112, 65.9, 65.7], "axis_of_b_in_HSE06": "0.53 -0.49 0.69", "quadrupole_coupling_eQVzz/h_MHz": {"HSE06": -1.61, "DD-PBE0": -1.61, "r²SCAN": -1.61, "PBEsol": -1.16}, "η_in_HSE06": 0.18}, {"nucleus": "¹¹B", "count": 1, "place_Å": "2.10 0.96 -1.00", "from_the_nearest_atom_with_the_most_spin_Å": 2.61, "neighbours": "4 N at 1.55 to 1.59 Å", "spin_on_each_atom": {"HSE06": 0.021, "DD-PBE0": 0.022, "r²SCAN": 0.024, "PBEsol": 0.026}, "spin_in_its_sphere_in_HSE06": {"s": 0.005, "p": 0.015}, "isotropic_a_MHz": {"HSE06": 25.9, "DD-PBE0": 26.2, "r²SCAN": 30.6, "PBEsol": 29.0}, "core's_part_of_a_in_HSE06_MHz": -2.28, "axial_b_MHz": {"HSE06": 2.66, "DD-PBE0": 2.69, "r²SCAN": 2.88, "PBEsol": 2.94}, "principal_values_in_HSE06_MHz": [31.2, 23.5, 22.9], "axis_of_b_in_HSE06": "0.68 0.60 -0.42", "quadrupole_coupling_eQVzz/h_MHz": {"HSE06": 0.59, "DD-PBE0": 0.59, "r²SCAN": 0.6, "PBEsol": 0.53}, "η_in_HSE06": 0.22}, {"nucleus": "¹¹B", "count": 1, "place_Å": "-1.51 -2.63 -1.01", "from_the_nearest_atom_with_the_most_spin_Å": 2.65, "neighbours": "4 N at 1.55 to 1.61 Å", "spin_on_each_atom": {"HSE06": 0.015, "DD-PBE0": 0.016, "r²SCAN": 0.017, "PBEsol": 0.018}, "spin_in_its_sphere_in_HSE06": {"s": 0.004, "p": 0.011}, "isotropic_a_MHz": {"HSE06": 17.9, "DD-PBE0": 18.0, "r²SCAN": 21.0, "PBEsol": 18.9}, "core's_part_of_a_in_HSE06_MHz": -1.63, "axial_b_MHz": {"HSE06": 1.94, "DD-PBE0": 1.95, "r²SCAN": 2.05, "PBEsol": 2.01}, "principal_values_in_HSE06_MHz": [21.8, 16.2, 15.7], "axis_of_b_in_HSE06": "0.55 0.74 0.39", "quadrupole_coupling_eQVzz/h_MHz": {"HSE06": 0.48, "DD-PBE0": 0.48, "r²SCAN": 0.49, "PBEsol": 0.45}, "η_in_HSE06": 0.92}, {"nucleus": "¹¹B", "count": 1, "place_Å": "2.14 -0.85 0.87", "from_the_nearest_atom_with_the_most_spin_Å": 2.5, "neighbours": "4 N at 1.53 to 1.56 Å", "spin_on_each_atom": {"HSE06": 0.013, "DD-PBE0": 0.013, "r²SCAN": 0.014, "PBEsol": 0.013}, "spin_in_its_sphere_in_HSE06": {"s": 0.003, "p": 0.008}, "isotropic_a_MHz": {"HSE06": 16.5, "DD-PBE0": 16.7, "r²SCAN": 18.8, "PBEsol": 17.4}, "core's_part_of_a_in_HSE06_MHz": -1.03, "axial_b_MHz": {"HSE06": 1.73, "DD-PBE0": 1.73, "r²SCAN": 1.79, "PBEsol": 1.61}, "principal_values_in_HSE06_MHz": [20.0, 15.0, 14.6], "axis_of_b_in_HSE06": "0.70 -0.57 0.43", "quadrupole_coupling_eQVzz/h_MHz": {"HSE06": 0.36, "DD-PBE0": 0.36, "r²SCAN": 0.37, "PBEsol": 0.35}, "η_in_HSE06": 0.95}, {"nucleus": "¹¹B", "count": 1, "place_Å": "-1.54 -0.81 -2.83", "from_the_nearest_atom_with_the_most_spin_Å": 2.86, "neighbours": "4 N at 1.47 to 1.58 Å", "spin_on_each_atom": {"HSE06": 0.007, "DD-PBE0": 0.007, "r²SCAN": 0.006, "PBEsol": 0.01}, "spin_in_its_sphere_in_HSE06": {"s": -0.002, "p": -0.002}, "isotropic_a_MHz": {"HSE06": -8.95, "DD-PBE0": -8.71, "r²SCAN": -9.54, "PBEsol": -6.26}, "core's_part_of_a_in_HSE06_MHz": 0.17, "axial_b_MHz": {"HSE06": 1.57, "DD-PBE0": 1.57, "r²SCAN": 1.47, "PBEsol": 1.46}, "principal_values_in_HSE06_MHz": [-11.7, -9.3, -5.8], "axis_of_b_in_HSE06": "0.53 0.69 0.49", "quadrupole_coupling_eQVzz/h_MHz": {"HSE06": -0.89, "DD-PBE0": -0.88, "r²SCAN": -0.9, "PBEsol": -0.8}, "η_in_HSE06": 0.25}, {"nucleus": "¹¹B", "count": 1, "place_Å": "0.24 0.96 -2.82", "from_the_nearest_atom_with_the_most_spin_Å": 2.81, "neighbours": "4 N at 1.49 to 1.59 Å", "spin_on_each_atom": {"HSE06": 0.004, "DD-PBE0": 0.004, "r²SCAN": 0.004, "PBEsol": 0.007}, "spin_in_its_sphere_in_HSE06": {"s": -0.002, "p": -0.003}, "isotropic_a_MHz": {"HSE06": -9.02, "DD-PBE0": -8.79, "r²SCAN": -9.67, "PBEsol": -6.26}, "core's_part_of_a_in_HSE06_MHz": 0.32, "axial_b_MHz": {"HSE06": 1.45, "DD-PBE0": 1.44, "r²SCAN": 1.34, "PBEsol": 1.3}, "principal_values_in_HSE06_MHz": [-11.7, -9.25, -6.12], "quadrupole_coupling_eQVzz/h_MHz": {"HSE06": -0.85, "DD-PBE0": -0.85, "r²SCAN": -0.86, "PBEsol": -0.76}, "η_in_HSE06": 0.34}], "agreement_between_methods": {"about": "Each is against HSE06. The overlap is 1 − Σ|s − s′|/Σ(|s| + |s′|) over all atoms, and is 1 where their spins are the same. The counts and the mean are over the shells above that have a principal value of 5 MHz or more in HSE06, and the mean is of the changes' sizes, in the principal value whose axis lies nearest to that of HSE06's largest. DD-PBE0 has nearly HSE06's share of exact exchange in this host, so their agreement is little test.", "DD-PBE0": {"overlap_of_the_atoms'_spins": 0.99, "shells_with_the_same_sign_of_a": "8 of 8", "same_strongest_shell": true, "mean_change_in_the_largest_principal_value_percent": 2}, "r²SCAN": {"overlap_of_the_atoms'_spins": 0.98, "shells_with_the_same_sign_of_a": "8 of 8", "same_strongest_shell": true, "mean_change_in_the_largest_principal_value_percent": 8}, "PBEsol": {"overlap_of_the_atoms'_spins": 0.9, "shells_with_the_same_sign_of_a": "8 of 8", "same_strongest_shell": true, "mean_change_in_the_largest_principal_value_percent": 17}}, "host_crystal": {"space_group": "F-43m", "primitive_cell_Å": ["1.8049 -1.8049 0.0000", "-1.8049 0.0000 -1.8049", "1.8049 1.8049 0.0000"], "supercell_matrix": [[-3, 0, 3], [-3, 0, -3], [-3, -6, -3]], "nearest_image_Å": 10.8}, "run_times": ["a rough start in PBEsol or PBEsol+U, an HSE06 relaxation, and the couplings in HSE06 and then in the three other methods, in VASP (216 atoms): 2,163 s on 16 vCPUs (AMD EPYC)."]}